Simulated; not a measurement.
{"formula": "BaTiCuAs2", "space_group": "I-4m2", "property": "dilute substitutional solute", "of": {"solute": "In"}, "method": {"name": "r²SCAN supercell, relaxed in a fixed cell and corrected for its strain", "program": "dft", "known_error": "In pure non-magnetic metals, plain r²SCAN missed 22 measured heats of solution by 0.13 eV on average and up to 0.5, 32 changes of volume by 0.6 Å³ and up to 3.8, with transition metals' the worst, and 18 bindings with a vacancy by 0.07 eV and up to 0.2, and all three heats at saturation were 0.3 to 0.7 eV too high; no compound was checked; no magnet was checked in this functional."}, "notes": ["The remaining notes are on the crystal's structure and ground state.", "r²SCAN can give a metal moments that are too large, or that the real one lacks, and can choose the wrong order."], "caution": "Some of these results are doubtful; see the notes after them.", "values": {"replaces": "Ti", "heat_of_solution_from_its_element_eV": -0.08, "chemical_potential_of_the_replaced_atom_for_that_heat_from_its_element_eV": -1.73, "heat_of_solution_at_saturation_eV": 0.53, "change_of_volume_Å3_per_solute_atom": 8.7}, "structure": {"cell": {"a": 4.083, "c": 13.544}, "sites": [["Ba", "2a", 0, 0, 0], ["Ti", "2c", 0, 0.5, 0.25], ["Cu", "2d", 0, 0.5, 0.75], ["As", "4e", 0, 0, 0.3575]], "relaxed_in": "r²SCAN", "starting_structure": "a calculated one from the Alexandria database"}, "ground_state": {"method": "r²SCAN", "program": "dft", "energy_above_hull_meV_per_atom": 0, "magnetic_order": "ferromagnetic", "kind_of_order_is_decided_in_this_method": false}, "notes_on_the_results": {"notes": ["One atom of In took the place of one of Ti or Ba or Cu or As in a ferromagnetic supercell of 50 atoms that repeats every 9.4 Å, and the atoms were relaxed in the fixed cell. Each of four unlike sites was calculated.", "Its heat of solution on Ti is −0.08 eV, counted from tetragonal In (space group I4/mmm), so dissolving it gives off heat. That is for the growth of the host that favours the solute most, with a chemical potential, counted from the element at 0 K, of −1.73 eV for Ti, in equilibrium with solid TiAs from the Materials Project, solid BaCuAs from the Materials Project, solid Ba₂Cu₃As₄ (structure by analogy) and solid Ba₂TiAs₃ from Alexandria. The heat would be 0.20 eV on Ba, 1.11 eV on Cu and 1.56 eV on As, in the growth that favours each. So those differences needn't be site preferences. The In prefers the site of Ti to that of Ba by 0.30 eV where the host is grown poorest in Ti or Cu, and the site of Ti to that of Ba by 0.27 eV where it is poorest in Ba or As. At saturation the heat on Ti is 0.53 eV, with chemical potentials, counted from the elements at 0 K, of −0.60 eV for In and −1.72 eV for Ti, in equilibrium with elemental Cu, solid TiAs from the Materials Project, solid BaCuAs from the Materials Project, solid Ba₂Cu₃As₄ (structure by analogy) and solid Ba₃In₂As₄ (structure by analogy). That heat depends on how stable solid Ba₂Cu₃As₄ and solid Ba₃In₂As₄ really are, for which only a predicted structure was used. The higher the heat at saturation, the less dissolves.", "With the In on Ti, relaxing moves the nearest atoms: 4 As by 0.15 Å outwards; 4 Cu by 0.03 Å outwards. The In stays on the site, and as nearest neighbours has 4 As at 2.65 Å and 4 Cu at 2.91 Å. By the cell's stress and the host's bulk modulus, each atom of In would swell the crystal by 8.7 Å³, or 39% of a mean atom's volume. For the fixed cell's strain, 0.01 eV has been taken off its energy there. The In has next to no moment. It changes the crystal's net moment by −0.66 μB.", "On Ba the In would change the volume by +0.5 Å³, ends 0.56 Å off the site, and has 6 As at 3.21 to 3.85 Å, 2 Cu at 3.48 to 3.51 Å and 2 Ti at 3.51 Å. On Cu it would change the volume by +10.6 Å³, and has 4 Ti at 2.78 Å and 4 As at 2.84 to 2.87 Å. On As it would change the volume by +7.8 Å³, and has 2 Cu at 2.65 Å and 2 Ti at 2.66 Å.", "No site between the atoms was calculated. Each cell was relaxed again after the In had been pushed 0.3 Å off its place, so that no symmetry could hold it. That lowered the cell's energy by 0.03 eV for the lone In on Ba, and the results above are for that form. A lower form may still have been missed. Zero-point motion and the entropy of vibrations are left out.", "The remaining notes are on the crystal's structure and ground state.", "The magnetic order is undecided, since the lowest states are too close to rank with confidence."]}, "run_times": {"this_property": ["Choice of a supercell: 4 s on 16 vCPUs (AMD EPYC).", "r²SCAN single point, 3 runs (5 atoms, 1,440 k-points, spin-polarised): 5.2 to 9.1 min each on 4 vCPUs (Intel Xeon), summing to 21 min.", "r²SCAN single point, 5 runs (50 atoms, 144 k-points, spin-polarised): 11 to 19 min each on 16 vCPUs (Intel Xeon), summing to 70 min.", "r²SCAN relaxation in a fixed cell, 13 runs (50 atoms, 18 k-points, spin-polarised): from 97 s (4 steps) to 6.6 min (5 steps) on 16 vCPUs, summing to 54 min.", "Together these used 35 vCPU-hours.", "Its runs, timed or not, include those on the perfect crystal, but not any shared ones behind its elements' energies and its competing phases."]}}